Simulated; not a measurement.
{"fragment": "CH3C(CH2)(CH3)N", "formula": "C4H8N", "face": "Mo₃Si(110)", "about": "Part of a network of reactions for the thermal atomic layer deposition of Mo3Si on itself. The slab was cut from the crystal at rev-vdW-DF2's lattice (a = 4.891 Å), and is 6.7 Å thick, with its lowest 44% of atoms held and Si outermost. In rev-vdW-DF2 it had the lowest surface energy of 15 endings of 5 low-index faces that aren't polar, each in its smallest cell, at chemical potentials midway between those of the film's equilibria with its two neighbouring solids. In rev-vdW-DF2's tests of this slab with Cl, CO and an adatom, a finer k-mesh than the energies' moved an energy of adsorption by up to 0.008 eV (0.5%), a wider cell (where the site was the same) by 0.005 eV (0.3%), and more held layers by 0.05 eV (3.1%), where the percentages are of those energies' mean size.", "method": "Plane-wave PAW DFT. rev-vdW-DF2 made the structures and vibrations, from starts that learned potentials proposed, and r²SCAN+rVV10, optB88-vdW and RPBE are single points on those structures. optB88-vdW is close kin to rev-vdW-DF2, so their agreement shows little, and RPBE has no dispersion, so it binds large fragments too weakly. A star marks what is adsorbed. Each fragment is alone in its cell on a clean face, where a film that grows is crowded and rough. Energies are electronic, with no zero-point energy unless they say so. The slab is Mo48Si24, with its lowest 32 atoms held, in a cell of 1.35 nm² by 25 Å, with a dipole correction. Its k-mesh is 2×2 shifted for structures and 3×3 shifted for energies, which are extrapolated from a Gaussian smearing of 0.2 eV. Each energy had a search for lower electronic states. rev-vdW-DF2's also tested for a magnet, and the other methods have spin only where it found one. Free molecules and solids were relaxed in rev-vdW-DF2 too, in cells and meshes of their own, and each method has one cutoff for them and the slab. Atoms count as bonded within 1.22 times the sum of their covalent radii plus 0.1 Å, and hollows of different stacking aren't told apart. Wavenumbers are with the slab held still, so by the reduced mass the stretch of a bond to one of its atoms is too low, by up to about half where that atom is much the lighter.", "search": "The learned potential PET-MAD relaxed 112 starts, which were made by docking it at random sites. It then tried 96 changes to the lowest. Another learned potential relaxed 144 more starts. DFT relaxed 2 of the proposed structures.", "known_errors": ["Against 9 binding energies of H, O and small molecules on Ru, Rh and Ir, derived from measurements, the mean absolute error was 0.33 eV (29% of the mean size) in rev-vdW-DF2, 0.49 (43%) in r²SCAN+rVV10, 0.33 (29%) in optB88-vdW and 0.29 (25%) in RPBE. In rev-vdW-DF2, all of them were too strong. RPBE's error is mostly that of NH₃ and two alkanes, which it binds too weakly or not at all. In rev-vdW-DF2, 7 differences between them of over 0.2 eV (0.61 on average) were 25% off, and 100% had the right sign. So rev-vdW-DF2 missed our pass mark (0.2 eV and 25%, with differences under 50% off and 85% right in sign). Trends between faces are barely tested. No measured case had a halogen, a precursor or a large ligand, or was on Mo or a compound.", "A random 75 early fragments were searched again, about three times as hard and from another seed. In rev-vdW-DF2 that found a state over 0.1 eV lower (3% of a mean formation energy) in 6 of them, by at most 0.8 eV. The larger ones among them had had about 50 to 65 starts on PET-MAD, where later ones have 112."], "first_starts_that_became_something_else_on_PET-MAD": {"cyclo[C(CH3)2CH2N]*": 28, "CH3C(CH2)NCH3*": 7, "cyclo[C(CH3)2CHNH]*": 2, "CH3C(CH3)NCH2*": 1}, "formation_energy_eV": {"reaction": "4 CH4(g) + NH3(g) → CH3C(CH2)(CH3)N* + 5.5 H2(g)", "rev-vdW-DF2": 2.17, "r²SCAN+rVV10": 2.62, "optB88-vdW": 2.11, "RPBE": 3.99, "range": "1.88 eV, 69% of their mean size (0.51 eV without RPBE)", "signs": "agree"}, "in_rev-vdW-DF2": {"bonded": "C to 1 Si; N to 2 Mo and 1 Si", "bonds_to_the_slab_Å": {"C1–Si(s)": [1.94], "N13–Si(s)": [1.8], "N13–Mo(s)": [2.13, 2.21]}, "own_bonds_Å": {"C1–C4": 1.56, "C4–C5": 1.53, "C4–C9": 1.53, "C4–N13": 1.5}, "bader_charge_e": -1.74, "bader_charges_e": {"C1": -0.62, "C4": 0.34, "C5": 0.02, "C9": 0.02, "N13": -1.51}, "work_function_eV": {"clean": 4.7, "with_it": 4.26}, "d_band_centre_of_the_bonded_atoms_when_clean_eV": -0.28, "largest_move_of_a_slab_atom_Å": 0.18, "poses_and_their_eV_above_it_on_the_structures_mesh": [["C to 1 Si; N to 2 Mo and 1 Si", 0.0], ["C to 1 Si; N to 2 Mo and 1 Si", 0.02]], "structure_Å": "C1 0.00 0.00 1.97; H2 0.72 -0.57 2.59; H3 -1.01 -0.32 2.27; C4 0.18 1.54 2.19; C5 -1.01 2.11 2.99; H6 -1.05 1.64 3.99; H7 -0.90 3.20 3.11; H8 -1.96 1.91 2.47; C9 1.48 1.84 2.93; H10 2.34 1.40 2.40; H11 1.45 1.41 3.95; H12 1.64 2.93 3.01; N13 0.22 2.18 0.85; Si(s) 0.23 -0.49 0.11; Mo(s) -1.33 1.62 -0.64; Mo(s) 1.73 1.82 -0.62; Si(s) 0.10 3.82 0.10"}, "run_times": ["a search for a fragment's poses with the learned potential PET-MAD (85 atoms): 591 s on 16 vCPUs (AMD EPYC).", "relaxations with a learned potential, and not DFT (85 atoms): 20 s on one shared H100.", "rev-vdW-DF2 relaxation of a slab, 3 runs (72 to 85 atoms): 31 to 205 s each on 16 vCPUs (AMD EPYC, Intel Xeon).", "rev-vdW-DF2 single point on a slab, with a search for lower electronic states, 3 runs (72 to 85 atoms): 15 to 317 s each on 16 vCPUs (AMD EPYC).", "r²SCAN+rVV10 single point on a slab, with a search for lower electronic states, 2 runs (72 to 85 atoms): 108 to 179 s each on 16 vCPUs (AMD EPYC).", "optB88-vdW single point on a slab, with a search for lower electronic states, 2 runs (72 to 85 atoms): 43 to 192 s each on 16 vCPUs (AMD EPYC, Intel Xeon).", "RPBE single point on a slab, with a search for lower electronic states, 2 runs (72 to 85 atoms): 35 to 41 s each on 16 vCPUs (AMD EPYC).", "rev-vdW-DF2 force constants of an adsorbate by finite differences in the DFT code, 3 runs (85 atoms): 411 to 818 s each on 16 vCPUs (AMD EPYC)."]}